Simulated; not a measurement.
{"formula": "CaRuO4", "space_group": "Pbcn", "property": "Bader charges", "method": {"name": "r²SCAN, with Bader's analysis of the density", "program": "our DFT code", "known_error": "In our tests on over 100 crystals, our DFT code's and VASP's mean charges of an element differed by 0.01 e in the median, and by about 0.3 e at most, in perchlorates, where our DFT code's match a calculation with all the electrons."}, "notes": ["Sites are numbered by element in the order of the structure's list, and are given only where an element's atoms differ by 0.05 e or more.", "A Bader charge is not an oxidation state: in a salt it's usually smaller, and in an alloy it also counts how the atoms share the space.", "Our own script averages the atoms' charges, and gives any maximum of the density on a bond between two like atoms of a non-metal or metalloid to those atoms.", "The remaining notes are on the crystal's structure and ground state.", "r²SCAN can choose the wrong magnetic order, or give one to a crystal that really has none."], "caution": "The crystal's structure or ground state is in some doubt; see the notes after the results.", "values": {"mean_charges_e": {"Ca": 1.65, "Ru": 2.22, "O": -0.97}, "charges_of_unlike_sites_e": {"O1": -1.0, "O2": -0.94}, "mean_basin_volumes_Å3": {"Ca": 12.0, "Ru": 9.8, "O": 14.3}}, "structure": {"cell": {"a": 5.239, "b": 12.071, "c": 4.989}, "sites": [["Ca", "4c", 0, 0.1454, 0.25], ["Ru", "4c", 0, 0.4151, 0.25], ["O", "8d", 0.2172, 0.4659, 0.514], ["O", "8d", 0.1938, 0.3124, 0.0898]], "relaxed_in": "r²SCAN", "starting_structure": "a calculated one from the Open Quantum Materials Database"}, "ground_state": {"method": "r²SCAN", "program": "our DFT code", "energy_above_hull_meV_per_atom": 3, "magnetic_order": "antiferromagnetic"}, "notes_on_the_results": {"notes": ["The remaining notes are on the crystal's structure and ground state.", "Without a U, the gap in r²SCAN of a compound with moments on an open d shell can be several times too narrow.", "The ground state leaves out spin–orbit coupling, which is strong on Ru, and can change or remove the moments, and with them the order and any gap."]}, "run_times": {"this_property": ["Our DFT code, r²SCAN single point with Bader charges (24 atoms, 150 k-points, spin-polarised): 34 s on 16 vCPUs (AMD EPYC)."]}}